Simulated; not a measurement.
{"formula": "La2Ru3Ir", "space_group": "R-3m", "property": "Mössbauer parameters", "of": {"nucleus": "99Ru"}, "method": {"name": "r²SCAN", "program": "dft", "known_error": "In our tests its isomer shifts missed 11 measured ones by 0.06 mm/s on average, of a range of 1.9."}, "notes": ["The parameters are for atoms at rest. Velocities are for the γ ray of 89.4 keV. The coupling is eQVzz, for the excited level's tabulated quadrupole moment Q of +231 mb (Stone, IAEA, INDC(NDS)-0833, 2021).", "The isomer shift is against Ru metal, from the density at the nucleus by a straight line that is fitted to the measured shifts of 11 sites. Four of those are complex ions, which we calculated in salts of our own choice. We haven't compared this nucleus's calculated couplings with measured ones.", "Spin–orbit coupling is left out, which can move the gradients at and beside Ir. In our tests it moved some heavy elements' by next to nothing, and Bi's in Bi₂Se₃ by over half."], "structure": {"cell": {"a": 5.33, "c": 13.833}, "sites": [["La", "6c", 0, 0, 0.3769], ["Ru", "9d", 0.5, 0, 0.5], ["Ir", "3a", 0, 0, 0]], "relaxed_in": "r²SCAN", "starting_structure": "a calculated one from the Alexandria database"}, "values": {"sites": {"Ru": {"isomer_shift_mm_per_s": 0.08, "quadrupole_coupling_mm_per_s": -0.46, "Vzz_1e21_V_per_m2": -5.89, "asymmetry": 0.22, "Vzz_axis": "at 48° to its shortest bond (to Ru)"}}}, "ground_state": {"method": "r²SCAN", "program": "dft", "energy_above_hull_meV_per_atom": 57, "magnetic_order": "none"}, "notes_on_the_results": {"notes": ["By Löwdin's projections, Ru's d orbitals hold 7.28 electrons, and dxy + dx²−y² − (dxz + dyz)/2 − dz² is +0.21, with z along the axis of Vzz. These counts move charge from anions to cations, so they compare only between sites with like neighbours, and to about 0.03 electron. A positive imbalance makes Vzz more positive, but uneven p orbitals, which aren't counted, often outweigh it."]}, "run_times": {"this_property": ["r²SCAN single point with electric field gradients (6 atoms, 3,584 k-points): 12 s on 16 vCPUs (AMD EPYC).", "r²SCAN single point with electric field gradients (6 atoms, 12×12×12 k-mesh): 25 s on 4 vCPUs (AMD EPYC).", "r²SCAN single point (6 atoms, 800 k-points): 18 s on 4 vCPUs (AMD EPYC).", "Together these used 6.1 vCPU-minutes."]}}